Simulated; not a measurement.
{"formula": "SiS2", "space_group": "Ibam", "property": "orbital make-up of the electronic states", "method": {"name": "r²SCAN+rVV10, with Löwdin's projections of the states", "program": "our DFT code", "known_error": "In our tests on 61 crystals, our DFT code and VASP agreed within 0.05 eV on a centre and 1 point on a share nine times in ten, but another choice of orbitals often changes a share by 10 to 60% of itself, and typically moves a centre by 0.1 eV, or by 0.3 for an early metal's d and 0.7 for a metal's p."}, "notes": ["Our DFT code projects the states on free atoms' orbitals, made orthogonal by Löwdin's method, and our own script averages over energy, so counts and shares are approximate.", "A shell's centre is the mean energy of the middle 80% of its filled states, over all its element's atoms, and its marks are the means around their 10% and 90% points. Its count includes its share of the bonds, so a formally empty shell has one too.", "Energies are from the valence-band top, and states are counted down to −17 eV. A shell may have gaps between its marks, so its centre is a mean and needn't be a level. Weight in a distant band can pull a mark far out, and the centre too.", "The shares of the highest filled and the lowest empty state are means over any states that are degenerate with them. Those within 0.3 eV can differ, since a flatter band nearby can outweigh that state.", "The remaining notes are on the crystal's structure and ground state.", "The crystal lies 7 meV per atom above another structure of this formula, one from the Materials Project in space group P2_1/c, whose strongest bonds, judged by their lengths, form layers.", "A real form can lie above another if it is made at high pressure or temperature. DFT can also misrank two forms, as r²SCAN puts rutile above anatase, and hcp Co above bcc.", "The gap in r²SCAN+rVV10 is typically 20 to 30% too narrow, by our tests."], "caution": "Some of these results are doubtful; see the notes after them.", "structure": {"cell": {"a": 5.538, "b": 9.543, "c": 5.524}, "sites": [["Si", "4a", 0, 0, 0.25], ["S", "8j", 0.2109, 0.1184, 0]], "relaxed_in": "r²SCAN+rVV10", "starting_structure": "a measured one from the Crystallography Open Database"}, "values": {"filled_shells": {"Si 3p": {"electrons_per_atom": 2.1, "centre_eV": null, "lower_mark_eV": null, "upper_mark_eV": -2.4}, "S 3p": {"electrons_per_atom": 4.5, "centre_eV": -2.58, "lower_mark_eV": -5.9, "upper_mark_eV": -0.7}}, "shares_within_0.3_eV_of_the_valence_band_top_percent": {"S 3p": 99, "the rest": 1}, "shares_within_0.3_eV_of_the_conduction_band_bottom_percent": {"S 3p": 41, "Si 3p": 14, "the rest": 45}, "shares_of_the_highest_filled_state_percent": {"S 3p": 99, "the rest": 1}, "shares_of_the_lowest_empty_state_percent": {"S 3p": 42, "Si 3p": 12, "the rest": 46}}, "ground_state": {"method": "r²SCAN+rVV10", "program": "our DFT code", "energy_above_hull_meV_per_atom": 7, "magnetic_order": "none"}, "notes_on_the_results": {"notes": ["Part of Si 3p lies far down, among the s bands, which pull its lower mark down to −13.5 eV, and can pull its centre too, which comes out at −6.83 eV, so neither is given as a value.", "The rest of the states lies in shells that aren't named, such as most elements' outer s, or in no orbital, as between the atoms. At the conduction-band bottom it is so large that the named shells are a poor description."]}, "run_times": {"this_property": ["Our DFT code, r²SCAN+rVV10 single point with density of states (6 atoms, 6×6×6 k-mesh, 12×12×12 k-mesh for the density of states): 12 s on 16 vCPUs (AMD EPYC)."]}}